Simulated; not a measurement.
{"formula": "Ti7Sn4", "space_group": "R-3m", "property": "relaxed structure and formation energy", "method": {"name": "r²SCAN", "program": "dft", "known_error": "On alloys and other crystals with few anions or none in our tests, it missed measured formation enthalpies by 0.05 eV per atom and volumes by 1.5% on average. Its competing phases and elements may have used any of our builds. Put on one zero, their energies agreed within 0.13 meV per atom in nine of ten, but about one magnetic run in fifty ended in another state."}, "notes": ["A learned potential took the relaxation's first steps, and DFT finished it. No distortion of lower symmetry was looked for, except any that an order of spins or orbitals brings, so the crystal may be unstable against one.", "The values with spin–orbit coupling rest on a further run, with no atom moved and the spins started along c. All the others leave it out.", "The hull is built from a list of measured and predicted phases of these elements, in the same method. Most of those were relaxed by a learned potential and then loosely by DFT, which in a few left the potential's cell as it was.", "In our tests the cohesive energies of 22 transition metals missed by 0.4 eV per atom on average, and a compound carries its elements' errors in proportion.", "The states at the Fermi level are averaged over about 0.1 eV.", "A label such as Ti1 counts that element's sites, in the structure's order.", "The formation energy is relative to ω-Ti (lower in r²SCAN than its usual form) and grey Sn.", "Our list of phases has no other structure of this formula, so none was compared.", "r²SCAN puts grey tin, the reference for Sn, about 0.1 eV per atom too far below white tin, the metal (against the real difference in Mehl et al., arXiv:2010.07168). So a metal's formation energy can be about 0.1 eV too high for each Sn atom, as our fit to measured intermetallics also finds, with a wide scatter. That changes its energy above the hull only where elemental Sn is a competing phase.", "r²SCAN can give a metal moments that are too large, or that the real one lacks, and can choose the wrong order."], "values": {"formation_energy_eV_per_atom": -0.357, "energy_above_hull_meV_per_atom": 30, "cohesive_energy_eV_per_atom": 4.52, "band_gap_eV": 0.0, "states_at_fermi_level_per_eV_per_atom": 0.54, "unenhanced_sommerfeld_coefficient_mJ_per_K2_per_mol_of_atoms": 1.27, "density_g_per_cm3": 6.37, "volume_Å3_per_atom": 19.21, "magnetic_order": "antiferromagnetic", "kind_of_order_is_decided_in_this_method": true, "net_moment_μB_per_formula_unit": 0.0, "formation_energy_with_spin_orbit_eV_per_atom": -0.357, "band_gap_with_spin_orbit_eV": 0.0, "states_at_fermi_level_with_spin_orbit_per_eV_per_atom": 0.54, "dimensions_of_bonding": 3, "is_polar": false, "nearest_neighbours_Å": {"Ti–Sn": 2.73, "Ti–Ti": 2.8}, "neighbours": {"Ti1": "8 Sn (2 at 2.73 and 6 at 3.31 Å, the nearest two 180° apart)", "Ti2": "6 Ti (2 at 2.80, 2 at 2.94 and 2 at 3.11 Å) and 5 Sn (1 at 2.87, 2 at 2.89 and 2 at 2.90 Å)", "Sn1": "10 Ti (1 at 2.73, 3 at 2.87 and 6 at 2.89 Å)", "Sn2": "9 Ti (6 at 2.90 and 3 at 3.31 Å) and 3 Sn at 3.31 Å"}, "lowest_mixture_of_other_formulas": [{"formula": "Ti5Sn3", "space_group": "P6_3/mcm", "share_of_atoms": 0.727, "formation_energy_eV_per_atom": -0.388, "structure_is_from": "the Materials Project"}, {"formula": "Ti2Sn", "space_group": "P6_3/mmc", "share_of_atoms": 0.273, "formation_energy_eV_per_atom": -0.382, "structure_is_from": "the Materials Project"}], "energy_above_that_mixture_meV_per_atom": 30}, "structure": {"cell": {"a": 5.735, "c": 22.25}, "sites": [["Ti", "3a", 0, 0, 0], ["Ti", "18h", 0.1625, 0.8375, 0.4402], ["Sn", "6c", 0, 0, 0.1226], ["Sn", "6c", 0, 0, 0.332]], "relaxed_in": "r²SCAN", "before_relaxation": {"source": "a calculated one from the Open Quantum Materials Database", "space_group": "R-3m", "cell": {"a": 5.694, "c": 22.324}, "sites": [["Ti", "3a", 0, 0, 0], ["Ti", "18h", 0.1622, 0.8378, 0.4408], ["Sn", "6c", 0, 0, 0.1215], ["Sn", "6c", 0, 0, 0.3319]]}}, "notes_on_the_results": {"notes": ["The relaxed crystal is itself among the listed phases, one from OQMD."]}, "run_times": {"relaxation_and_ground_state": ["The learned potential PET-MAD, first guess at the structure, which DFT may not use (11 atoms): 18 s on 4 vCPUs (Intel Xeon).", "r²SCAN single point, 5 runs (spin-polarised): from 12 s (11 atoms, 49 k-points) to 4.7 min (11 atoms, 196 k-points, light settings) on 4 vCPUs, summing to 10 min.", "r²SCAN single point, 4 runs (11 atoms, 196 k-points, spin-polarised, light settings): 59 s to 4.0 min each on 16 vCPUs, summing to 8.5 min.", "r²SCAN single point, 3 runs (11 atoms, 196 k-points, spin-polarised, light settings): 9 to 25 s each on one H100 GPU, summing to 55 s.", "r²SCAN relaxation, 2 runs (spin-polarised, 5 steps): 32 s (11 atoms, 196 k-points) and 2.1 min (22 atoms, 100 k-points) on 4 vCPUs.", "r²SCAN single point, 10 runs: from 8 s (11 atoms, 196 k-points, light settings) to 97 s (22 atoms, 100 k-points, spin-polarised, light settings) on 4 vCPUs (Intel Xeon), summing to 6.6 min.", "r²SCAN single point (22 atoms, 100 k-points, spin-polarised, light settings): 17 s on 16 vCPUs (AMD EPYC).", "r²SCAN single point, with its SCF unconverged, 3 runs (11 atoms, 196 k-points, spin-polarised, light settings): 8.0 to 9.9 min each on 4 vCPUs, summing to 26 min.", "r²SCAN single point with band energies (22 atoms, 392 k-points, bands at 88 k-points, spin-polarised): 76 s on 16 vCPUs (AMD EPYC).", "r²SCAN single point with density of states (22 atoms, 50 k-points, 400-point k-mesh for the density of states, spin-polarised): 3.5 min on 4 vCPUs (AMD EPYC 7R43).", "r²SCAN+SOC single point with density of states (22 atoms, 50 k-points, 400-point k-mesh for the density of states): 9.3 min on 16 vCPUs (AMD EPYC).", "Together these used 8.5 vCPU-hours and 55 s of an H100."]}}